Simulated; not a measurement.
{"formula": "In3SeBr7", "space_group": "P3m1", "property": "spin–orbit splittings at the band edges", "method": {"name": "r²SCAN with spin–orbit coupling", "program": "dft", "known_error": "In our tests on 11 semiconductors with no atom heavier than tellurium, r²SCAN's split-off energies were typically 5% under the measured ones (in Carrier and Wei, arXiv:cond-mat/0403409), while its gaps are usually too narrow, and its spin splittings have had only one test against measurement (Sakano et al., arXiv:1205.3005)."}, "notes": ["The bands, and so the gap, were made self-consistent with spin–orbit coupling, with no atom moved.", "Coordinates of k are in the reciprocal axes of the conventional cell.", "The remaining notes are on the crystal's structure and ground state.", "The gap of a halide in r²SCAN+rVV10 is typically 25 to 35% too narrow, by our tests."], "values": {"r²SCAN_gap_without_the_coupling_eV": 2.58, "r²SCAN_gap_with_the_coupling_eV": 2.47, "valence_top_at": "near k = (0.08, 0.08, 0)", "conduction_bottom_at": "Γ", "valence_spin_splitting_meV": 48, "valence_spin_splitting_coefficient_α_eV_Å": 0.51, "conduction_spin_splitting_meV": 0, "conduction_spin_splitting_coefficient_α_eV_Å": 0.08}, "structure": {"cell": {"a": 7.76, "c": 6.272}, "sites": [["In", "3d", 0.1585, 0.8415, 0], ["Se", "1a", 0, 0, 0.2465], ["Br", "1b", "1/3", "2/3", 0.746], ["Br", "3d", 0.4974, 0.5026, 0.2299], ["Br", "3d", 0.8348, 0.1652, 0.7393]], "relaxed_in": "r²SCAN+rVV10", "starting_structure": "a calculated one, made by putting other elements into a structure from the Materials Project or the Crystallography Open Database and relaxing it with the learned potential PET-OMat"}, "ground_state": {"method": "r²SCAN+rVV10", "program": "dft", "energy_above_hull_meV_per_atom": 14, "magnetic_order": "none"}, "notes_on_the_results": {"notes": ["Without the coupling, neither edge is a threefold level that lies clear of the other bands, so no split-off energy is given.", "Spins at the valence edge: the band's two branches lie 48 meV apart. The edge lies 0.135 Å⁻¹ from Γ, where time reversal makes them meet, and 31 meV higher than the band there. Near Γ they part by 2αk, with a linear coefficient α of 0.51 eV Å across [0 0 1] and next to nothing along it. The spins circle round the point at right angles to k, in Rashba's pattern. Their component along any one axis makes up at most 50% of their squared length, with each direction of k weighted by its splitting squared. Rashba's pattern makes up 100% of the spins' squared length, with the same weights.", "Spins at the conduction edge: the band's two branches lie within 1 meV of each other. Near Γ they part by 2αk, with a linear coefficient α of 0.08 eV Å across [0 0 1] and next to nothing along it. The spins circle round the point at right angles to k, in Rashba's pattern. Their component along any one axis makes up at most 50% of their squared length, with each direction of k weighted by its splitting squared. Rashba's pattern makes up 100% of the spins' squared length, with the same weights."]}, "run_times": {"this_property": ["r²SCAN single point, 2 runs (11 atoms): 8 s (36 k-points) and 20 s (150 k-points) on 4 vCPUs.", "r²SCAN single point with band energies, 2 runs (11 atoms, 36 k-points): 13 s (bands at 18 k-points) and 21 s (bands at 52 k-points) on 4 vCPUs (AMD EPYC).", "r²SCAN+SOC single point with band energies (11 atoms, 36 k-points, with a search for the band edges over many further k-points): 26 s on 16 vCPUs (AMD EPYC).", "Together these used 11 vCPU-minutes."]}}